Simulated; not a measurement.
{"material": "Fe in Ag", "family": "solutes and stacking faults in silver and gold", "design": {"metal": "Ag", "solute": "Fe"}, "method": "The DFT code. r²SCAN with PAW at 420 eV and Gaussian smearing of 0.2 eV, extrapolated to none. Periodic stacks of six close-packed layers of four atoms, with and without an intrinsic fault, have their atoms relaxed in a fixed cell, on a mesh of 15×15×5 k-points, or 17×17×6 in Cu. A solute's volume comes from the stress in a cube of 108 atoms, which the learned potential PET-OMat relaxes first. It has 6×6×6 k-points, or 3×3×3 where a solute off centre leaves too little symmetry, which moved three solutes' volumes by 0.3 to 0.8 Å³. Solutes from Ti to Co, Nb to Ru and Ta to Os are given a starting spin. If PET-OMat finds that a rattle lowers any stack with the solute, all four start from its rattled minima. Those stacks, and the ones with spin in Ag or Au, have 11×11×4 k-points, or 13×13×5 in Cu.", "check_against_measurements": {"summary": "Six pure metals' faults were compared with the medians of electron microscopy's values (among them Cockayne 1971, Stobbs 1971, Jenkins 1972, Carter 1977, Mills 1989 and Balk 2001), and the ratio between two of them was about 30% off. Five solutes' slopes were 1.6 mJ/m² off for each at.%, against 2.7 for predicting no change: Sn in Ag (Ruff 1967), and in Cu, where ours were all steeper, Al (Carter 1977 and others), Mn (Phil. Mag. A 56, 161, 1987), Zn (Howie 1961) and Ge (J. Phys. Soc. Japan 18 Suppl. II, 118, 1963), the last two being single alloys of 8 to 10 at.% that we set against other studies' pure Cu. A sixth, Mg in Al (Kritzinger 1967), whose measured change is within its own error, was missed by 36. Those slopes took the pure metal as the zero. After tests in thicker stacks the third layer replaced it, and the same five are then 0.95 mJ/m² off, which is no fresh test. Differences between solutes were tested only within Cu, while nothing checks a solute in Au or the added volume.", "properties": {"slope of the stacking-fault energy": {"bar": "missed, with an error of 1.6 mJ/m² on five solutes in Cu and Ag, which is just at the bar and beats the 2.7 of predicting no change, though counting an imprecise measurement in Al would make both about 15, and the slope's zero has since been changed", "least_change_taken_as_resolved": "2.4 mJ/m² per at.%"}}}, "no_result": "By r²SCAN, Fe keeps a moment of 3.2 µB in Ag. Such a solute can settle in different states of nearly the same moment, two of which lay 0.7 eV apart by that method in an unrelaxed cell of Au₂₃Co. This exercise doesn't search them, so it gives no value.", "run_times": ["r²SCAN equation of state in the DFT code (1 atoms): 14 s on 16 vCPUs (Intel Xeon).", "vibrations with the learned potential PET-OMat (108 atoms): 63 s on 16 vCPUs (Intel Xeon).", "search for sites, and vibrations, with the learned potential PET-OMat (108 atoms): 150 s on 16 vCPUs (AMD EPYC).", "r²SCAN relaxation (108 atoms): 119 s on 16 vCPUs (AMD EPYC).", "r²SCAN relaxation (108 atoms): 214 s on 60 vCPUs (AMD EPYC)."]}